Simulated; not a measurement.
{"formula": "Tl3TaSe4", "space_group": "I-43m", "property": "Seebeck coefficient against doping and temperature", "of": {"carriers": "electrons"}, "method": {"name": "Boltzmann equation at a constant relaxation time, on r²SCAN's bands with spin–orbit coupling and without rVV10", "program": "The DFT code and BoltzTraP2 26.3.1", "known_error": "In our only tests with gaps over 1 eV in r²SCAN, on three oxides and TiCoSb, whose gaps reach 2.2 eV, it fell short of all 14 measured coefficients, typically by a third."}, "notes": ["BoltzTraP2 interpolated the bands from 122 k-points that symmetry leaves distinct, and misses further points near the edges by about 2 meV.", "Each mass is that of one parabolic band with as many electrons and the same conductivity or Seebeck coefficient.", "While one sign of carrier conducts, the coefficient depends on how the relaxation time changes with energy, and not on its length. The second set of values has scattering in proportion to the density of states, which in doped crystals missed measurements by more, nearly always falling short, and sometimes had the wrong sign.", "Doping only moves the Fermi level in the static crystal's bands, which is crude at 10²¹ per cm³. Phonon drag and polarons are left out, and whether the crystal can be so doped or so heated isn't calculated.", "The remaining notes are on the crystal's structure and ground state.", "The gap in r²SCAN+rVV10 is typically 20 to 30% too narrow, by our tests.", "With spin–orbit coupling a gap in r²SCAN+rVV10 is usually too narrow, so it needn't be nearer the real one than the gap without."], "caution": "Some of these results are doubtful; see the notes after them.", "values": {"net_doping_per_cm3": [1e+18, 1e+19, 1e+20, 1e+21], "seebeck_coefficient_microvolt_per_K": {"300 K": [-518, -322, -146, -83], "600 K": [-642, -445, -260, -124], "900 K": [-715, -517, -324, -151]}, "seebeck_coefficient_with_scattering_by_density_of_states_microvolt_per_K": {"300 K": [-457, -264, -95, -32], "600 K": [-554, -357, -170, -65], "900 K": [-622, -424, -233, -94]}, "conductivity_over_relaxation_time_1e18_per_ohm_m_s": {"300 K": [0.024, 0.24, 2.3, 21], "600 K": [0.022, 0.22, 2.2, 21], "900 K": [0.021, 0.21, 2.1, 20]}, "fermi_level_above_the_conduction_band_bottom_eV": {"300 K": [-0.09, -0.03, 0.05, 0.22], "600 K": [-0.24, -0.12, 0.01, 0.2], "900 K": [-0.43, -0.25, -0.06, 0.17]}, "conductivity_mass_in_electron_masses": {"300 K": [1.2, 1.2, 1.2, 1.3], "600 K": [1.3, 1.3, 1.3, 1.4], "900 K": [1.4, 1.4, 1.4, 1.4]}, "seebeck_mass_in_electron_masses": {"300 K": [1.2, 1.2, 1.3, 2.9], "600 K": [1.6, 1.6, 1.7, 2.3], "900 K": [1.9, 1.9, 1.9, 2.1]}, "highest_power_factor_over_relaxation_time_1e10_W_per_m_K2_s": {"300 K": 14, "600 K": 32, "900 K": 45}, "doping_at_that_power_factor_per_cm3": {"300 K": 1e+21, "600 K": 1e+21, "900 K": 1e+21}, "seebeck_coefficient_at_that_power_factor_microvolt_per_K": {"300 K": -83, "600 K": -124, "900 K": -154}, "with_a_coefficient_of_at_least_100_microvolt_per_K": {"highest_power_factor_over_relaxation_time_1e10_W_per_m_K2_s": {"300 K": 5.4}, "doping_at_that_power_factor_per_cm3": {"300 K": 3e+20}, "seebeck_coefficient_at_that_power_factor_microvolt_per_K": {"300 K": -100}}, "gap_of_these_bands_eV": 2.02}, "structure": {"cell": {"a": 7.873}, "sites": [["Tl", "6b", 0, 0.5, 0.5], ["Ta", "2a", 0, 0, 0], ["Se", "8c", 0.176, 0.176, 0.176]], "relaxed_in": "r²SCAN+rVV10", "starting_structure": "a calculated one from the Materials Project"}, "ground_state": {"method": "r²SCAN+rVV10", "program": "dft", "energy_above_hull_meV_per_atom": 0, "magnetic_order": "none"}, "notes_on_the_results": {"notes": ["The bands have a gap of 2.02 eV, against a gap of 2.45 eV without spin–orbit coupling.", "Within 0.3 eV of their bottom, the conduction bands have minima at H (one valley). Valleys with a barrier of under 15 meV between them count as one.", "The highest power factor is sought among the dopings of 10¹⁷ to 10²¹ per cm³ that give the coefficient the carriers' own sign, and leave the Fermi level within 0.5 eV of the gap. At 300 and 600 K it is still rising at one of those limits. At 300 K its coefficient is under 100 μV/K in size, so the carriers' own conduction of heat would leave a poor thermoelectric."]}, "run_times": {"this_property": ["r²SCAN single point, 2 runs (8 atoms): 7 s (32 k-points) and 12 s (6×6×6 k-mesh) on 4 vCPUs (AMD EPYC).", "r²SCAN single point with band energies, 2 runs (8 atoms, 32 k-points): 8 s (bands at 7 k-points) and 9 s (bands at 19 k-points) on 4 vCPUs (AMD EPYC).", "r²SCAN+SOC single point with band energies (8 atoms, 32 k-points, bands at 16 k-points): 24 s on 4 vCPUs (AMD EPYC).", "r²SCAN+SOC single point with band energies, 2 runs (8 atoms, 32 k-points): 20 s (bands at 67 k-points) and 22 s (bands at 63 k-points) on 16 vCPUs (AMD EPYC).", "BoltzTraP2, band interpolation and Boltzmann transport (8 atoms, 20 bands, 122 irreducible k-points): 9 s on 4 vCPUs (AMD EPYC).", "BoltzTraP2, band interpolation and search for valleys (8 atoms, 20 bands, 122 irreducible k-points): 3 s on 4 vCPUs (AMD EPYC).", "Together these used 16 vCPU-minutes."]}}